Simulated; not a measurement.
{"formula": "CsYbS2", "space_group": "P6_3/mmc", "property": "magnetic moments under pressure", "method": {"name": "r²SCAN+rVV10, from cells of slightly less and more volume with the shape and atoms relaxed, at 0 K", "program": "dft", "known_error": "In our tests of r²SCAN on three strongly magnetic metals, the net moment's fall with pressure was within 12% of the measured one in two of them, but three times too small in YFe₂, and in 29 crystals whose d ln m/d ln V was 1 or more, another meta-GGA found no magnetic order in half, and typically differed by a factor of two in the rest."}, "notes": ["The values leave out spin–orbit coupling.", "The remaining notes are on the crystal's structure and ground state.", "r²SCAN binds trivalent Yb too weakly, by about 0.6 eV for each Yb atom beyond its usual error, and divalent YbCl₂ by 0.4, in our tests against measurement. It also puts Yb's filled 4f levels too high, which narrows the gap of a compound of divalent Yb or closes it.", "r²SCAN+rVV10 can give a metal moments that are too large, or that the real one lacks, and can choose the wrong order."], "caution": "The crystal's structure or ground state is in some doubt; see the notes after the results.", "structure": {"cell": {"a": 4.035, "c": 15.827}, "sites": [["Cs", "2c", "1/3", "2/3", 0.25], ["Yb", "2a", 0, 0, 0], ["S", "4f", "1/3", "2/3", 0.5895]], "relaxed_in": "r²SCAN+rVV10", "starting_structure": "a calculated one from the Materials Project"}, "values": {"log_moment_slope_with_log_volume": -0.11, "hydrostatic_bulk_modulus_GPa": 45.1}, "ground_state": {"method": "r²SCAN+rVV10", "program": "dft", "energy_above_hull_meV_per_atom": 0, "magnetic_order": "antiferromagnetic"}, "notes_on_the_results": {"notes": ["With 2% less and more volume (steps of 0.02 in ln V), and the shape and atoms relaxed, in the same magnetic order, the pressure changes by +0.94 and −0.86 GPa, which is a bulk modulus of 45.1 GPa. Each 1% of volume changes a by 0.36% and c by 0.28%.", "The integral of the spin density's size, which is 0.23 μB per atom, changes by +0.22% when squeezed and by −0.23% when stretched, so d ln m/d ln V is −0.11.", "The remaining notes are on the crystal's structure and ground state.", "With an open 4f shell on Yb, the crystal may really have a gap: in our tests r²SCAN left none in NaYbS₂, to which HSE06 gave 2.2 eV."]}, "run_times": {"this_property": ["r²SCAN+rVV10 relaxation in a fixed cell, 6 runs (16 atoms, 216 k-points, spin-polarised): from 2.0 min (1 step) to 4.8 min (5 steps) on 16 vCPUs (AMD EPYC), summing to 20 min."]}}